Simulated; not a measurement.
{"formula": "AuGeAs", "space_group": "C2", "property": "refractive index and optical absorption", "method": {"name": "r²SCAN by independent particles, moved to HSE06's gap, without excitons, local fields, phonons or spin–orbit coupling", "program": "dft", "known_error": "In our tests on 54 crystals with direct gaps over 1.2 eV, it missed the refractive index measured below the gap by 3% on average, while Abbe numbers were about a quarter too high, and absorption near the edge was often only half the measured."}, "notes": ["Local fields, which are strong in a molecule or a molecular ion, would lower the index most along its bonds, and can halve the birefringence. If p, d or f levels of Au form a band edge, spin–orbit coupling mixes them, which can shrink the spread between polarisations.", "Coordinates of k are in the reciprocal axes of the conventional cell."], "caution": "The crystal's structure or ground state is in some doubt; see the notes after the results.", "values": {"refractive_index_at_long_wavelengths": 4.72, "electronic_permittivity": 22.3, "refractive_index_at_589_nm": 5.12, "refractive_index_at_589_nm_by_polarisation": {"at 45° from a": 4.42, "at 17° from c": 5.54, "along b": 5.39}, "birefringence_at_long_wavelengths": 1.586, "birefringence_at_589_nm": 1.122, "abbe_number": null, "onset_of_direct_absorption_at_1_per_μm_eV": 0.77, "onset_above_band_gap_eV": 0.32, "onset_of_direct_absorption_at_10_per_μm_eV": 1.1, "direct_absorption_at_589_nm_per_μm": 45, "efficiency_of_an_ideal_solar_cell_0.5_μm_thick_by_direct_absorption_percent": 10.2}, "structure": {"cell": {"a": 7.51, "b": 6.267, "c": 6.338, "beta": 118.85}, "sites": [["Au", "4c", 0.2486, 0, 0.2468], ["Ge", "4c", 0.1858, 0.3693, 0.0791], ["As", "4c", 0.1853, 0.1255, 0.5851]], "relaxed_in": "r²SCAN", "starting_structure": "a calculated one from the Materials Project"}, "ground_state": {"method": "r²SCAN", "program": "dft", "energy_above_hull_meV_per_atom": 36, "magnetic_order": "none"}, "notes_on_the_results": {"notes": ["Every transition is moved up by 0.22 eV, which makes the least direct gap 0.77 eV, as in HSE06. The band gap in HSE06 is 0.45 eV, and without phonons nothing is absorbed between the two.", "The transition across r²SCAN's least direct gap, at a point near k = (0.38, 0.47, −0.5), is allowed: its Kane energy 2|p|²/m is 2.96 eV, as a mean over polarisations.", "Some polarisation reaches 1 per μm at 0.77 eV, and at 1.11 eV all of them do, a spread of 0.34 eV. The first polarisation lies along b and the last perpendicular to the bc plane, 90° apart.", "Up to 8 eV, the mean ε₂, smoothed, has a peak of 25 at 2.6 eV.", "Light of 589 nm lies above the direct gap, so the index there is the real part of a complex one, which we haven't tested and which can change fast with the wavelength. The mean index doesn't rise from 656 nm to 486, where it is 5.04 and 4.51, so it has no Abbe number.", "Sunlight (AM1.5G) offers 66.8 mA/cm² above the band gap of 0.45 eV, of which a film 500 nm thick on a mirror, with no reflection at its front, absorbs 55.7 by direct transitions. With only the radiative loss of a perfect absorber with that gap, a film's efficiency would be 10.2%.", "The onsets share the error of HSE06's gap. In our tests on 27 semiconductors to which it gave under 1 eV, HSE06 missed the measured gap by 0.2 eV on average.", "The remaining notes are on the crystal's structure and ground state.", "The crystal lies 36 meV per atom above another structure of this formula, one from our own calculations in space group Cc.", "In r²SCAN, a gap as narrow as this crystal's is often half the real one, or less."]}, "run_times": {"this_property": ["HSE06 single point with band energies, 4 runs (6 atoms, 147 k-points): from 29 s (bands at 17 k-points) to 46 s (bands at 16 k-points) on 16 vCPUs (AMD EPYC), summing to 2.5 min.", "r²SCAN single point with independent-particle optics, 2 runs (6 atoms, 245 k-points): 25 s (1 k-point for the optics, 10 empty bands) and 9.2 min (26 empty bands) on 4 vCPUs.", "Together these used 78 vCPU-minutes."]}}